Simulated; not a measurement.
{"formula": "Ca2MgSe3", "space_group": "Immm", "property": "infrared spectrum", "method": {"name": "r²SCAN, from the harmonic vibrations at Γ and the Born charges", "program": "dft", "known_error": "In our tests of r²SCAN on 200 measured infrared and Raman lines of 41 crystals, half of the frequencies were within 1.6% and nine in ten within 7%, soft ones worst, but no intensity was compared with a measurement."}, "notes": ["By symmetry, the optical modes are 2Ag + 2B2g + 2B3g, seen in Raman spectra alone; and 3B1u + 3B2u + 3B3u, seen in infrared spectra alone.", "Only a few kinds of bond are examined in naming a mode's motion, so it may also stretch others.", "The lines are at their harmonic, transverse frequencies. Stability away from Γ wasn't calculated. Intensities are areas, averaged over directions and for a mole of the formula as it's written. A relative one has the largest as 100, and is null where symmetry forbids the line. Brackets give the direction of the field that is absorbed. Only the main shares of the kinetic energy are given.", "The remaining notes are on the crystal's structure and ground state.", "The gap in r²SCAN is typically 20 to 30% too narrow, by our tests."], "caution": "Some of these results are doubtful; see the notes after them.", "values": {"infrared_active_lines": 9, "strongest_line_cm-1": 193, "its_intensity_km_per_mol": 600, "total_intensity_km_per_mol": 2158, "highest_polar_longitudinal_frequency_cm-1": 285, "lines": [{"frequency_cm-1": 58, "symmetry": "B2u (∥ b)", "relative_intensity": 62, "raman_active": false, "kinetic_energy": "Mg 76%, Se 24%", "motion": "stretches Mg–Se"}, {"frequency_cm-1": 102, "symmetry": "B2g", "relative_intensity": null, "raman_active": true, "kinetic_energy": "Se 93%"}, {"frequency_cm-1": 113, "symmetry": "B3g", "relative_intensity": null, "raman_active": true, "kinetic_energy": "Se 72%, Ca 28%"}, {"frequency_cm-1": 116, "symmetry": "B3u (∥ a)", "relative_intensity": 2, "raman_active": false, "kinetic_energy": "Se 73%, Ca 16%"}, {"frequency_cm-1": 118, "symmetry": "B2u (∥ b)", "relative_intensity": 0, "raman_active": false, "kinetic_energy": "Se 68%, Mg 17%, Ca 15%"}, {"frequency_cm-1": 145, "symmetry": "B1u (∥ c)", "relative_intensity": 18, "raman_active": false, "kinetic_energy": "Se 86%"}, {"frequency_cm-1": 148, "symmetry": "Ag", "relative_intensity": null, "raman_active": true, "kinetic_energy": "Se 96%"}, {"frequency_cm-1": 164, "symmetry": "B3u (∥ a)", "relative_intensity": 38, "raman_active": false, "kinetic_energy": "Mg 80%, Se 18%", "motion": "stretches Mg–Se"}, {"frequency_cm-1": 169, "symmetry": "B2g", "relative_intensity": null, "raman_active": true, "kinetic_energy": "Ca 93%", "motion": "stretches Ca–Se"}, {"frequency_cm-1": 193, "symmetry": "B1u (∥ c)", "relative_intensity": 100, "raman_active": false, "kinetic_energy": "Se 40%, Ca 31%, Mg 28%", "motion": "stretches Ca–Se"}, {"frequency_cm-1": 193, "symmetry": "B3u (∥ a)", "relative_intensity": 80, "raman_active": false, "kinetic_energy": "Ca 58%, Se 39%", "motion": "stretches Ca–Se"}, {"frequency_cm-1": 205, "symmetry": "B2u (∥ b)", "relative_intensity": 58, "raman_active": false, "kinetic_energy": "Ca 61%, Se 39%", "motion": "stretches Ca–Se"}, {"frequency_cm-1": 213, "symmetry": "Ag", "relative_intensity": null, "raman_active": true, "kinetic_energy": "Ca 96%", "motion": "stretches Ca–Se"}, {"frequency_cm-1": 215, "symmetry": "B3g", "relative_intensity": null, "raman_active": true, "kinetic_energy": "Ca 72%, Se 28%", "motion": "stretches Ca–Se"}, {"frequency_cm-1": 225, "symmetry": "B1u (∥ c)", "relative_intensity": 0, "raman_active": false, "kinetic_energy": "Mg 64%, Ca 31%", "motion": "stretches Mg–Se"}]}, "structure": {"cell": {"a": 4.074, "b": 5.842, "c": 12.25}, "sites": [["Ca", "4i", 0, 0, 0.3323], ["Mg", "2a", 0, 0, 0], ["Se", "2d", 0.5, 0, 0.5], ["Se", "4j", 0.5, 0, 0.1553]], "relaxed_in": "r²SCAN", "starting_structure": "a calculated one from the Alexandria database"}, "ground_state": {"method": "r²SCAN", "program": "dft", "energy_above_hull_meV_per_atom": 35, "magnetic_order": "none"}, "notes_on_the_results": {"notes": ["The second strongest line, at 193 cm⁻¹, is 80% as strong as the strongest, so a small error could make them change places.", "The Born charges, as means over directions and each element's atoms, are 2.33 for Ca, 2.47 for Mg and −2.38 for Se."]}, "run_times": {"this_property": ["r²SCAN DFPT Γ-point phonons, permittivity and Born charges with their ground state (6 atoms, 64 k-points, further k-points of its own for the field's response): 52 s on 4 vCPUs (AMD EPYC).", "r²SCAN DFPT Γ-point phonons with their ground state (6 atoms, 243 k-points): 15 s on 16 vCPUs (AMD EPYC).", "Together these used 7.5 vCPU-minutes."]}}